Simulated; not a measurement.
{"formula": "SnVSe2", "space_group": "P6_3/mmc", "property": "relaxed structure and formation energy", "method": {"name": "r²SCAN", "program": "dft", "known_error": "On magnetic metals in our tests, it missed measured formation enthalpies by 0.08 eV per atom and volumes by 2% on average. Its competing phases and elements may have used any of our builds. Put on one zero, their energies agreed within 0.13 meV per atom in nine of ten, but about one magnetic run in fifty ended in another state."}, "notes": ["A learned potential took the relaxation's first steps, and DFT finished it. No distortion of lower symmetry was looked for, except any that an order of spins or orbitals brings, so the crystal may be unstable against one.", "The values with spin–orbit coupling rest on a further run, with no atom moved and the spins started along c. All the others leave it out.", "The hull is built from a list of measured and predicted phases of these elements, in the same method. Most of those were relaxed by a learned potential and then loosely by DFT, which in a few left the potential's cell as it was.", "In our tests the cohesive energies of 22 transition metals missed by 0.4 eV per atom on average, and a compound carries its elements' errors in proportion.", "The states at the Fermi level are averaged over about 0.1 eV.", "The formation energy is relative to grey Sn, bcc V and trigonal Se.", "Without a U, r²SCAN can turn an insulating sulfide or selenide with moments into a metal, as r²SCAN did GaV₄S₈ in our tests, though most such metals had no gap in HSE06 either.", "r²SCAN can give a metal moments that are too large, or that the real one lacks, and can choose the wrong order."], "caution": "Some of these results are doubtful; see the notes after them.", "values": {"formation_energy_eV_per_atom": -0.629, "energy_above_hull_meV_per_atom": 134, "cohesive_energy_eV_per_atom": 3.88, "band_gap_eV": 0.0, "states_at_fermi_level_per_eV_per_atom": 0.42, "unenhanced_sommerfeld_coefficient_mJ_per_K2_per_mol_of_atoms": 0.98, "density_g_per_cm3": 6.02, "volume_Å3_per_atom": 22.61, "magnetic_order": "antiferromagnetic", "kind_of_order_is_decided_in_this_method": true, "net_moment_μB_per_formula_unit": 0.0, "formation_energy_with_spin_orbit_eV_per_atom": -0.625, "band_gap_with_spin_orbit_eV": 0.0, "states_at_fermi_level_with_spin_orbit_per_eV_per_atom": 0.42, "dimensions_of_bonding": 3, "is_polar": false, "nearest_neighbours_Å": {"V–Se": 2.5, "Sn–Se": 2.94}, "neighbours": {"Sn": "2 Se at 2.94 Å (180° apart) and 6 Sn at 3.41 Å", "V": "6 Se at 2.50 Å [VSe₆ trigonal prism]", "Se": "3 V at 2.50 Å and 1 Sn at 2.94 Å"}, "shortest_distances_of_other_pairs_Å": {"V–V": 3.41}, "lowest_mixture_of_other_formulas": [{"formula": "V3Se4", "space_group": "C2/m", "share_of_atoms": 0.583, "formation_energy_eV_per_atom": -1.047, "structure_is_from": "the Materials Project"}, {"formula": "SnSe", "space_group": "Pnma", "share_of_atoms": 0.333, "formation_energy_eV_per_atom": -0.455, "structure_is_from": "the Materials Project"}, {"formula": "Sn", "share_of_atoms": 0.083}], "energy_above_that_mixture_meV_per_atom": 134}, "structure": {"cell": {"a": 3.412, "c": 17.936}, "sites": [["Sn", "2a", 0, 0, 0], ["V", "2c", "1/3", "2/3", 0.25], ["Se", "4e", 0, 0, 0.1642]], "relaxed_in": "r²SCAN", "before_relaxation": {"source": "a calculated one, made by putting other elements into a structure from the Materials Project or the Crystallography Open Database and relaxing it with the learned potential PET-OMat", "space_group": "P6_3/mmc", "cell": {"a": 3.362, "c": 18.279}, "sites": [["Sn", "2a", 0, 0, 0], ["V", "2c", "1/3", "2/3", 0.25], ["Se", "4e", 0, 0, 0.165]]}}, "notes_on_the_results": {"notes": ["Through its 6 Se, V shares edges with 6 V. That count leaves out Sn.", "Another structure of this formula, one from Alexandria in space group P-6m2, is level with the crystal, and has nearly the same volume.", "In its magnetic order, a distortion strains the crystal by up to 0.9% and shifts atoms by up to 0.08 Å, which is averaged out in the structure that is given."]}, "run_times": {"relaxation_and_ground_state": ["r²SCAN single point, 15 runs: from 8 s (8 atoms, 432 k-points, light settings) to 92 s (16 atoms, 288 k-points, spin-polarised, light settings) on 4 vCPUs, summing to 9.3 min.", "r²SCAN single point, 6 runs (spin-polarised, light settings): from 13 s (16 atoms, 216 k-points) to 1.7 min (16 atoms, 288 k-points) on 16 vCPUs, summing to 3.6 min.", "r²SCAN relaxation, 4 runs (8 atoms, spin-polarised): from 20 s to 32 s (both of those: 242 k-points, 5 steps) on 4 vCPUs, summing to 1.8 min.", "r²SCAN relaxation, 3 runs (16 atoms, spin-polarised): from 22 s (140 k-points, 6 steps) to 58 s (240 k-points, 4 steps) on 16 vCPUs (AMD EPYC), summing to 1.9 min.", "r²SCAN single point, 3 runs (8 atoms, spin-polarised, light settings): from 15 s to 67 s (both of those: 432 k-points) on 4 vCPUs, summing to 2.0 min.", "r²SCAN single point with band energies (16 atoms, 240 k-points, bands at 140 k-points, spin-polarised): 2.6 min on 4 vCPUs (Intel Xeon Platinum 8488C).", "r²SCAN single point with density of states (16 atoms, 70 k-points, 560-point k-mesh for the density of states, spin-polarised): 2.0 min on 4 vCPUs (Intel Xeon 6975P-C).", "r²SCAN+SOC single point with density of states (16 atoms, 70 k-points, 560-point k-mesh for the density of states): 7 s on one H100 GPU.", "Together these used 2.6 vCPU-hours and 7 s of an H100."]}}